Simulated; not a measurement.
{"formula": "AgBO2", "space_group": "Cc", "property": "point defect", "of": {"defect": "Tb on Ag's site"}, "method": {"name": "r²SCAN supercell at one k-point, searched from several starting structures in PBEsol, corrected for its size, and set against HSE06's band edges, with the 4f electrons of Tb held in the core, as many as Tb³⁺ has", "program": "VASP 6.6.1, with our DFT code for the band edges and the permittivity, and pydefect 0.10.1 for the correction", "known_error": "This sort of defect wasn't checked systematically, but donors' levels deeper than 0.1 eV were 0.4 eV from measured ones on average, and anion vacancies' 0.6 eV; any level at which the 4f shell of Tb gains or loses an electron is missing, and so is any charge that needs one; formation energies were 0.5 eV off for Schottky and Frenkel pairs, nearly all in halides, and a like calculation of neutral oxygen vacancies was 0.8 eV off."}, "notes": ["Charges from +2 to 0 were calculated, in a supercell of 72 atoms whose images lie 10.4 Å apart. There, at one mean-value k-point, away from Γ, VASP relaxed eleven defect structures with PBEsol, and then, with r²SCAN, the best at each charge that the defect held. A relaxation stops, often at its first step in the second functional, once it is predicted to gain under 4 meV more in the first or 8 meV in the second, and that gain is counted. One that runs out of steps may have up to 50 meV left. The size correction (after Kumagai and Oba) uses a static permittivity of 4.4 to 7.5 by axis.", "Only the nearest neighbours are listed, so longer bonds may be left out.", "The remaining notes are on the crystal's structure and ground state.", "r²SCAN puts Cu's and Ag's filled d levels too high, so such a compound's gap is typically 0.8 to 1.5 eV too narrow, and can close."], "caution": "Some of these results are doubtful; see the notes after them.", "values": {"stable_charges": null, "transition_levels": null, "formation_energy_with_fermi_level_at_valence_band_top_eV": null, "formation_energy_with_fermi_level_in_mid_gap_eV": null}, "structure": {"cell": {"a": 4.263, "b": 12.31, "c": 4.413, "beta": 99.51}, "sites": [["Ag", "4a", 0, 0.2405, 0], ["B", "4a", 0.1445, 0.0493, 0.6115], ["O", "4a", 0.0832, 0.0366, 0.2938], ["O", "4a", 0.2612, 0.1445, 0.7315]], "relaxed_in": "r²SCAN", "starting_structure": "a calculated one from the Open Quantum Materials Database"}, "ground_state": {"method": "r²SCAN", "program": "our DFT code", "energy_above_hull_meV_per_atom": 63, "magnetic_order": "none"}, "notes_on_the_results": {"notes": ["The band edges are HSE06's, by our DFT code, 2.8 eV apart. Aligned by the mean electrostatic potential, HSE06's valence-band top lies 0.68 eV below r²SCAN's, and its conduction-band bottom 0.42 eV above r²SCAN's, whose gap is 1.68 eV with the supercell's settings. Unless it is said below, a deep level stays put while those edges move, so its depth changes by that edge's shift.", "The defect's levels aren't settled, since at a charge of +2 and 0 the whole cell rearranged. Started from the same rearrangement, the perfect supercell gains nothing that matters in PBEsol, so the rearrangement is the defect's own, and reaches too far for this cell.", "The study goes on without counting those runs of the defect, so none of the numbers below is settled. That leaves no calculated state at a charge of 0, though one there may be stable. It may lie far lower, so any formation energy below may be far too high, and any charge beyond those that were calculated is a guess. As the Fermi level rises through the gap, the defect's charge goes from +2 to +1, then 0. (+2/+1) isn't settled: at a charge of +1, not every starting structure settled in the search for a distortion that traps its electron. (+1/0) isn't settled: at a charge of +1, not every starting structure settled in the search for a distortion that traps its electron. It isn't known whether the defect can turn negative.", "At a charge of +2, it has 5 O at 2.15 to 2.38 Å, where Ag had 2 O at 2.11 Å, and lies 0.7 Å off the site, and one Ag atom has moved 1.4 Å away from the defect's site.", "Formation energy, not settled: 4.89 eV with the Fermi level in mid-gap (2.12 eV at the valence-band top and 7.17 eV or less at the conduction-band bottom), with chemical potentials, counted from the elements at 0 K, of −9.98 eV for Tb and −0.06 eV for Ag, in equilibrium with solid Ag₃B₅O₉ from the Materials Project, solid Ag₃BO₃ from the Materials Project, solid Ag₃O from the Materials Project and solid TbB₃O₆ from the Materials Project. By these energies the crystal can't form from O₂ at 1000 K and 1 bar (−1.10 eV for O), so, of the growths that its competing phases allow, the one that needs the least of that gas is taken, whether or not it is the best. The competing phases have Tb only as trivalent, so a real phase with another valence could raise the defect's least cost. These energies put the crystal 63 meV per atom above its competing phases of other formulas, so it is taken as level with them, which narrows the chemical potentials' range or fixes them.", "At a charge of +2 and 0 at least one starting structure didn't settle, or rearranged the whole cell, and is left out. The 4f electrons of Tb are held in the core, so any band edge, level or trapping that they would bring is left out.", "These further numbers aren't settled. A state at a charge of +1 isn't counted, since a carrier might trap itself more deeply. States at a charge of +2 and 0 aren't counted, since the whole cell rearranged. If they are counted, then by r²SCAN's own states, at +2, +1 and 0, the metastable (+1/0) lies 0.67 eV above the valence-band top, (+2/0) lies 0.84 eV above the valence-band top and the metastable (+2/+1) lies 1.00 eV above the valence-band top. The formation energy in mid-gap is then 3.28 eV, under the conditions of growth that favour the defect most. At a charge of +1 the search for a trapped electron found one that is bound by 2.57 eV, but only 18% of it lies on its leading atom.", "The remaining notes are on the crystal's structure and ground state.", "Another structure of this formula, one from the Materials Project in space group Pbcn, lies 63 meV per atom below the crystal."]}, "run_times": {"this_property": ["Our DFT code, r²SCAN single point (8 atoms, 80 k-points): 17 s on 4 vCPUs (AMD EPYC 7R43).", "Our DFT code, HSE06 single point (8 atoms, 80 k-points): 35 s on 16 vCPUs (AMD EPYC).", "Our DFT code, r²SCAN single point with band energies (8 atoms, 240 k-points, bands at 4 k-points): 17 s on 4 vCPUs (AMD EPYC).", "Our DFT code, r²SCAN DFPT Γ-point phonons, permittivity and Born charges with their ground state (8 atoms, 135 k-points, further k-points of its own for the field's response): 34 s on 16 vCPUs (AMD EPYC).", "pydefect, finite-size charge corrections, 17 runs: 2 to 5 s each on 4 vCPUs, summing to 48 s.", "Its runs, timed or not, include those on the perfect crystal, and any on an element, but not those behind its hull of competing phases."]}}